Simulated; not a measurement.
{"formula": "Na3PaS4", "space_group": "Cmmm", "property": "spin–orbit splittings at the band edges", "method": {"name": "r²SCAN with spin–orbit coupling", "program": "dft", "known_error": "In our tests on 11 semiconductors with no atom heavier than tellurium, r²SCAN's split-off energies were typically 5% under the measured ones (in Carrier and Wei, arXiv:cond-mat/0403409), while its gaps are usually too narrow, and its spin splittings have had only one test against measurement (Sakano et al., arXiv:1205.3005)."}, "notes": ["The bands, and so the gap, were made self-consistent with spin–orbit coupling, with no atom moved.", "The crystal has an inversion, which with time reversal keeps every level twofold, so no band's spins are split.", "Coordinates of k are in the reciprocal axes of the conventional cell.", "The remaining notes are on the crystal's structure and ground state.", "Few compounds of Pa have been made, so a missing competing phase is likelier than usual.", "The gap in r²SCAN is typically 20 to 30% too narrow, by our tests.", "With spin–orbit coupling a gap in r²SCAN is usually too narrow, so it needn't be nearer the real one than the gap without."], "caution": "The crystal's structure or ground state is in some doubt; see the notes after the results.", "values": {"r²SCAN_gap_without_the_coupling_eV": 1.83, "r²SCAN_gap_with_the_coupling_eV": 1.63, "valence_top_at": "near k = (0, 0.67, 0)", "conduction_bottom_at": "zone-boundary point k = (0, 1, 0.5)", "valence_spin_splitting_meV": 0, "valence_spin_splitting_coefficient_α_eV_Å": 0, "conduction_spin_splitting_meV": 0, "conduction_spin_splitting_coefficient_α_eV_Å": 0}, "structure": {"cell": {"a": 8.052, "b": 11.171, "c": 4.074}, "sites": [["Na", "2a", 0, 0, 0], ["Na", "4f", 0.25, 0.25, 0.5], ["Pa", "2b", 0.5, 0, 0], ["S", "4h", 0.2743, 0, 0.5], ["S", "4i", 0, 0.2714, 0]], "relaxed_in": "r²SCAN", "starting_structure": "a calculated one from the Open Quantum Materials Database"}, "ground_state": {"method": "r²SCAN", "program": "dft", "energy_above_hull_meV_per_atom": 29, "magnetic_order": "none"}, "notes_on_the_results": {"notes": ["Without the coupling, the conduction edge at the zone-boundary point k = (0, 1, 0.5) has three levels within 372 meV. With it, the second pair of levels there lies 512 meV higher than the first, and the third 692 meV higher. The closest fit to one threefold level has a split-off energy of 545 meV. That doesn't count as a value, since they may be unrelated f levels of Pa.", "Without the coupling, the valence edge isn't a threefold level that lies clear of the other bands, so it gets no split-off energy.", "The remaining notes are on the crystal's structure and ground state.", "The crystal lies 29 meV per atom above another structure of this formula, one built by analogy with a form of Li₃PaS₄, in space group P2/c."]}, "run_times": {"this_property": ["r²SCAN+SOC single point with band energies (8 atoms, 54 k-points, with a search for the band edges over many further k-points): 12 s on 16 vCPUs (Intel Xeon)."]}}